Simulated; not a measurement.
{"formula": "RbPb2IO6", "space_group": "P2_1/c", "property": "band gap", "method": {"name": "HSE06, without phonons or spin–orbit coupling, but for the values that name the coupling", "program": "dft", "known_error": "In our tests on 150 semiconductors to which it gave 1 to 4 eV, HSE06 missed the measured gap by 0.3 eV on average, and was up to about 1 eV too narrow in ionic ones."}, "notes": ["HSE06's band edges were sought on its k-mesh, at points where the ground state's bands lie at or near their edges, and where its own levels pointed to a narrower gap. So a place that symmetry doesn't fix is usually taken from those bands, and is only rough.", "The change that spin–orbit coupling makes to the gap is from HSE06 made self-consistent with it.", "In our tests on five halides of Tl or Pb, HSE06's gap with the coupling was 0.4 to 1.0 eV narrower than the measured one.", "Coordinates of k are in the reciprocal axes of the conventional cell."], "values": {"band_gap_eV": 3.78, "gap_type": "indirect", "valence_top_at": "Γ", "conduction_bottom_at": "zone-boundary point k = (0.5, 0.5, −0.5)", "least_direct_gap_eV": 3.97, "least_direct_gap_at": "near k = (0, 0.33, 0)", "band_gap_with_spin_orbit_eV": 3.64, "least_direct_gap_with_spin_orbit_eV": 3.82}, "structure": {"cell": {"a": 5.67, "b": 6.925, "c": 10.217, "beta": 123.16}, "sites": [["Rb", "2a", 0, 0, 0], ["Pb", "4e", 0.2202, 0.0361, 0.727], ["I", "2d", 0.5, 0, 0.5], ["O", "4e", 0.2053, 0.1374, 0.4986], ["O", "4e", 0.2355, 0.6949, 0.8818], ["O", "4e", 0.4128, 0.1222, 0.3134]], "relaxed_in": "r²SCAN", "starting_structure": "a calculated one from the Alexandria database"}, "ground_state": {"method": "r²SCAN", "program": "dft", "energy_above_hull_meV_per_atom": 10, "band_gap_eV": 2.97, "band_gap_with_spin_orbit_eV": 2.87, "magnetic_order": "none"}, "run_times": {"this_property": ["HSE06 single point with band energies, 2 runs (20 atoms): 24 s (12 k-points, bands at 2 k-points) and 33 s (36 k-points, bands at 7 k-points) on 16 vCPUs (Intel Xeon).", "HSE06+SOC single point with band energies (20 atoms, 12 k-points, bands at 2 k-points): 96 s on 32 vCPUs (Intel Xeon).", "Together these used 66 vCPU-minutes."]}}